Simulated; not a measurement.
{"formula": "Pb2AuI7", "space_group": "P-1", "property": "infrared spectrum", "method": {"name": "r²SCAN+rVV10, from the harmonic vibrations at Γ and the Born charges, with the response to a field in r²SCAN", "program": "dft", "known_error": "In our tests of r²SCAN on 200 measured infrared and Raman lines of 41 crystals, half of the frequencies were within 1.6% and nine in ten within 7%, soft ones worst, but no intensity was compared with a measurement."}, "notes": ["By symmetry, the optical modes are 12Ag, seen in Raman spectra alone; and 15Au, seen in infrared spectra alone.", "Only a few kinds of bond are examined in naming a mode's motion, so it may also stretch others.", "The lines are at their harmonic, transverse frequencies. Stability away from Γ wasn't calculated. Intensities are areas, averaged over directions and for a mole of the formula as it's written. A relative one has the largest as 100, and is null where symmetry forbids the line. Only the main shares of the kinetic energy are given.", "The values leave out spin–orbit coupling.", "The remaining notes are on the crystal's structure and ground state.", "With spin–orbit coupling a gap in r²SCAN+rVV10 is usually too narrow, so it needn't be nearer the real one than the gap without."], "caution": "The crystal's structure or ground state is in some doubt; see the notes after the results.", "values": {"infrared_active_lines": 15, "strongest_line_cm-1": 45, "its_intensity_km_per_mol": 269, "total_intensity_km_per_mol": 893, "highest_polar_longitudinal_frequency_cm-1": 186, "lines": [{"frequency_cm-1": 25, "symmetry": "Au", "relative_intensity": 10, "raman_active": false, "kinetic_energy": "I 44%, Pb 35%, Au 21%"}, {"frequency_cm-1": 31, "symmetry": "Ag", "relative_intensity": null, "raman_active": true, "kinetic_energy": "Pb 50%, I 50%"}, {"frequency_cm-1": 33, "symmetry": "Au", "relative_intensity": 5, "raman_active": false, "kinetic_energy": "I 58%, Pb 22%, Au 20%"}, {"frequency_cm-1": 33, "symmetry": "Ag", "relative_intensity": null, "raman_active": true, "kinetic_energy": "I 55%, Pb 45%"}, {"frequency_cm-1": 44, "symmetry": "Ag", "relative_intensity": null, "raman_active": true, "kinetic_energy": "I 60%, Pb 40%"}, {"frequency_cm-1": 45, "symmetry": "Au", "relative_intensity": 100, "raman_active": false, "kinetic_energy": "Pb 54%, I 43%", "motion": "stretches Pb–I"}, {"frequency_cm-1": 48, "symmetry": "Au", "relative_intensity": 26, "raman_active": false, "kinetic_energy": "I 70%, Pb 19%", "motion": "stretches Pb–I"}, {"frequency_cm-1": 49, "symmetry": "Ag", "relative_intensity": null, "raman_active": true, "kinetic_energy": "Pb 67%, I 33%", "motion": "stretches Pb–I"}, {"frequency_cm-1": 50, "symmetry": "Au", "relative_intensity": 41, "raman_active": false, "kinetic_energy": "I 80%, Pb 16%", "motion": "stretches Pb–I"}, {"frequency_cm-1": 54, "symmetry": "Ag", "relative_intensity": null, "raman_active": true, "kinetic_energy": "I 76%, Pb 24%", "motion": "turns AuI₄ groups"}, {"frequency_cm-1": 57, "symmetry": "Au", "relative_intensity": 10, "raman_active": false, "kinetic_energy": "I 67%, Pb 24%"}, {"frequency_cm-1": 63, "symmetry": "Au", "relative_intensity": 4, "raman_active": false, "kinetic_energy": "I 90%", "motion": "bends AuI₄ groups"}, {"frequency_cm-1": 67, "symmetry": "Ag", "relative_intensity": null, "raman_active": true, "kinetic_energy": "I 81%, Pb 19%", "motion": "turns AuI₄ groups"}, {"frequency_cm-1": 73, "symmetry": "Au", "relative_intensity": 10, "raman_active": false, "kinetic_energy": "I 51%, Au 46%", "motion": "bends AuI₄ groups"}, {"frequency_cm-1": 77, "symmetry": "Ag", "relative_intensity": null, "raman_active": true, "kinetic_energy": "I 99%"}, {"frequency_cm-1": 79, "symmetry": "Au", "relative_intensity": 54, "raman_active": false, "kinetic_energy": "I 84%", "motion": "stretches Pb–I"}, {"frequency_cm-1": 85, "symmetry": "Au", "relative_intensity": 24, "raman_active": false, "kinetic_energy": "I 89%", "motion": "stretches Pb–I"}, {"frequency_cm-1": 88, "symmetry": "Ag", "relative_intensity": null, "raman_active": true, "kinetic_energy": "I 91%", "motion": "stretches Pb–I"}, {"frequency_cm-1": 90, "symmetry": "Au", "relative_intensity": 13, "raman_active": false, "kinetic_energy": "I 84%", "motion": "bends AuI₄ groups"}, {"frequency_cm-1": 94, "symmetry": "Au", "relative_intensity": 9, "raman_active": false, "kinetic_energy": "I 90%", "motion": "bends AuI₄ groups"}, {"frequency_cm-1": 95, "symmetry": "Ag", "relative_intensity": null, "raman_active": true, "kinetic_energy": "I 92%", "motion": "bends AuI₄ groups"}, {"frequency_cm-1": 106, "symmetry": "Ag", "relative_intensity": null, "raman_active": true, "kinetic_energy": "I 64%, Pb 36%", "motion": "stretches Pb–I"}, {"frequency_cm-1": 107, "symmetry": "Au", "relative_intensity": 18, "raman_active": false, "kinetic_energy": "I 83%, Pb 17%", "motion": "stretches Pb–I"}, {"frequency_cm-1": 125, "symmetry": "Ag", "relative_intensity": null, "raman_active": true, "kinetic_energy": "I 99%", "motion": "stretches Au–I antisymmetrically"}, {"frequency_cm-1": 142, "symmetry": "Ag", "relative_intensity": null, "raman_active": true, "kinetic_energy": "I 100%", "motion": "stretches Au–I symmetrically"}, {"frequency_cm-1": 182, "symmetry": "Au", "relative_intensity": 3, "raman_active": false, "kinetic_energy": "Au 57%, I 43%", "motion": "stretches Au–I antisymmetrically"}, {"frequency_cm-1": 185, "symmetry": "Au", "relative_intensity": 3, "raman_active": false, "kinetic_energy": "Au 54%, I 46%", "motion": "stretches Au–I antisymmetrically"}]}, "structure": {"cell": {"a": 4.53, "b": 7.454, "c": 12.251, "alpha": 76.01, "beta": 84.22, "gamma": 73.19}, "sites": [["Pb", "2i", 0.3413, 0.2267, 0.6415], ["Au", "1a", 0, 0, 0], ["I", "1b", 0, 0, 0.5], ["I", "2i", 0.0197, 0.8997, 0.8045], ["I", "2i", 0.2367, 0.2904, 0.9049], ["I", "2i", 0.3007, 0.4634, 0.3629]], "relaxed_in": "r²SCAN+rVV10", "starting_structure": "a calculated one from the Open Quantum Materials Database"}, "ground_state": {"method": "r²SCAN+rVV10", "program": "dft", "energy_above_hull_meV_per_atom": 0, "magnetic_order": "none"}, "notes_on_the_results": {"notes": ["The Born charges, as means over directions and each element's atoms, are 3.92 for Pb, 0.83 for Au and −1.24 for I. A line's dipole needn't follow from the mean Born charges, since their principal values run from 2.95 to 4.82 for Pb, from 0.38 to 1.43 for Au and from −4.59 to −0.13 for I.", "The remaining notes are on the crystal's structure and ground state.", "In our tests on compounds of Rh, Ir, Pd, Pt or Au with oxygen or a halogen, so narrow a gap in r²SCAN+rVV10 was typically 45 to 65% narrower than HSE06's, which may itself be too wide."]}, "run_times": {"this_property": ["r²SCAN+rVV10 finite-difference Γ-point phonons with their ground state (10 atoms, 64 k-points): 2.7 min on 16 vCPUs (AMD EPYC).", "r²SCAN DFPT permittivity and Born charges with their ground state (10 atoms, 64 k-points, 216-point k-mesh for the density and further k-points of its own for the field's response): 4.2 min on 16 vCPUs (AMD EPYC).", "Together these used 1.8 vCPU-hours."]}}